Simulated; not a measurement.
{"formula": "Sr2CaZn2Ge2", "space_group": "R-3m", "property": "electric field gradients and quadrupole couplings", "method": {"name": "r²SCAN+rVV10", "program": "dft", "known_error": "In our tests on 74 crystals, 83 quadrupole couplings of various elements lay typically 10% from the measured ones, and within 25% four times in five, though small ones can be far off."}, "notes": ["The gradients are for atoms at rest. Vzz is the tensor's principal value of largest size. A coupling is the size of eQVzz/h, for the isotope's tabulated quadrupole moment Q (Stone, IAEA, INDC(NDS)-0833, 2021)."], "caution": "Some of these results are doubtful; see the notes after them.", "structure": {"cell": {"a": 4.28, "c": 36.688}, "sites": [["Sr", "6c", 0, 0, 0.116], ["Ca", "3a", 0, 0, 0], ["Zn", "6c", 0, 0, 0.3887], ["Ge", "6c", 0, 0, 0.2772]], "relaxed_in": "r²SCAN+rVV10", "starting_structure": "a calculated one from the Alexandria database"}, "values": {"sites": {"Sr": {"Vzz_1e21_V_per_m2": -1.6, "asymmetry": 0.0, "isotope": "87Sr", "quadrupole_coupling_size_MHz": 11.8, "highest_NQR_line_MHz": 1.96}, "Ca": {"Vzz_1e21_V_per_m2": 0.07, "asymmetry": 0.0, "isotope": "43Ca", "quadrupole_coupling_size_MHz": 0.066, "highest_NQR_line_MHz": 0.014}, "Zn": {"Vzz_1e21_V_per_m2": 9.02, "asymmetry": 0.0, "Vzz_axis": "along c", "isotope": "67Zn", "quadrupole_coupling_size_MHz": 26.6, "highest_NQR_line_MHz": 7.98}, "Ge": {"Vzz_1e21_V_per_m2": -0.46, "asymmetry": 0.0, "isotope": "73Ge", "quadrupole_coupling_size_MHz": 2.18, "highest_NQR_line_MHz": 0.363}}}, "ground_state": {"method": "r²SCAN+rVV10", "program": "dft", "energy_above_hull_meV_per_atom": 88, "magnetic_order": "none"}, "notes_on_the_results": {"notes": ["At Sr, Ca and Ge, a coarser mesh of k-points may change the gradient by up to a quarter, or by 0.04 × 10²¹ V/m² where it is small."]}, "run_times": {"this_property": ["r²SCAN+rVV10 single point with electric field gradients, 2 runs (7 atoms): 10 s (1,024 k-points) and 17 s (2,700 k-points) on 16 vCPUs (AMD EPYC)."]}}